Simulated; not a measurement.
{"formula": "PrCu3Mn4O12", "space_group": "Im-3", "property": "relaxed structure and formation energy", "method": {"name": "r²SCAN+U (U = 3 eV on Cu and 1.7 eV on Mn)", "program": "our DFT code", "known_error": "On oxides, oxysalts and halides of mono- and divalent Cu in our tests, each left out of the fit of its elements' energies, it missed measured formation enthalpies by 0.02 eV per atom on average. Its competing phases and elements may have used one too. Put on one zero, their energies agreed within 0.13 meV per atom in nine of ten, but about one magnetic run in fifty ended in another state."}, "notes": ["A learned potential took the relaxation's first steps, and DFT finished it. No distortion of lower symmetry was looked for, except any that an order of spins or orbitals brings, so the crystal may be unstable against one.", "The hull is built from a list of measured and predicted phases of these elements, in the same method. Most of those were relaxed by a learned potential and then loosely by DFT, which in a few left the potential's cell as it was.", "The energies of the metals with a U, and of O₂, F₂ and Cl₂, each have a shift that is fitted to measured formation enthalpies.", "The states at the Fermi level are averaged over about 0.1 eV.", "The formation energy is relative to double hcp Pr, Cu's fitted energy, Mn's fitted energy and O₂'s fitted energy.", "Our list of phases has no other structure of this formula, so none was compared.", "Pr is calculated as trivalent, with its 4f electrons held in the core, so their moment and levels are left out. Its PAW file is pslibrary's, regenerated with an added f projector that was set by agreement with VASP.", "Holding 4f in the core leaves false steps in formation energy from one lanthanide to the next. In our tests against measurement, and relative to La₂O₃, the sesquioxides in plain r²SCAN are bound too weakly by 0.4 eV for each Pr, 0.25 for Nd and 0.1 for Sm, and too strongly by up to 0.1 for Tb to Er and 0.2 for Tm. Gd's and Lu's, with 4f in the valence, are 0.15 and 0.2 too weak on that scale. The steps are smaller in alloys. The energy above the hull mostly cancels these steps. A frozen 4f shell overstates the lanthanides' contraction.", "r²SCAN+U can choose the wrong magnetic order, or give one to a crystal that really has none."], "caution": "Some of these results are doubtful; see the notes after them.", "structure": {"cell": {"a": 7.309}, "sites": [["Pr", "2a", 0, 0, 0], ["Cu", "6b", 0, 0.5, 0.5], ["Mn", "8c", 0.25, 0.25, 0.25], ["O", "24g", 0, 0.1812, 0.301]], "relaxed_in": "r²SCAN+U (U = 3 eV on Cu and 1.7 eV on Mn)", "before_relaxation": {"source": "a calculated one from the Materials Project", "space_group": "Im-3", "cell": {"a": 7.464}, "sites": [["Pr", "2a", 0, 0, 0], ["Cu", "6b", 0, 0.5, 0.5], ["Mn", "8c", 0.25, 0.25, 0.25], ["O", "24g", 0, 0.171, 0.3069]]}}, "values": {"formation_energy_eV_per_atom": -1.84, "energy_above_hull_meV_per_atom": 0, "band_gap_eV": 0.0, "states_at_fermi_level_per_eV_per_atom": 0.15, "unenhanced_sommerfeld_coefficient_mJ_per_K2_per_mol_of_atoms": 0.34, "density_g_per_cm3": 6.32, "volume_Å3_per_atom": 9.76, "magnetic_order_without_4f_moments": "ferrimagnetic", "kind_of_order_is_decided_in_this_method": true, "net_moment_without_4f_moments_μB_per_formula_unit": 10.0, "dimensions_of_bonding": 3, "is_polar": false, "nearest_neighbours_Å": {"Mn–O": 1.93, "Cu–O": 1.97, "Pr–O": 2.57}, "neighbours": {"Pr": "12 O at 2.57 Å [PrO₁₂ icosahedron]", "Cu": "8 O (4 at 1.97 and 4 at 2.75 Å) [CuO₄ square, angles 85 to 95°; 4 more O at 3.20 Å]", "Mn": "6 O at 1.93 Å [MnO₆ octahedron]", "O": "2 Mn at 1.93 Å, 2 Cu at 1.97 and 2.75 Å and 1 Pr at 2.57 Å"}, "shortest_distances_of_other_pairs_Å": {"Pr–Mn": 3.16, "Cu–Mn": 3.16, "Pr–Cu": 3.65, "Cu–Cu": 3.65, "Mn–Mn": 3.65}, "lowest_mixture_of_other_formulas": [{"formula": "PrMn2O5", "space_group": "Pbam", "share_of_atoms": 0.4, "formation_energy_eV_per_atom": -2.604, "structure_is_from": "the Materials Project"}, {"formula": "CuO", "space_group": "C2/c", "share_of_atoms": 0.3, "formation_energy_eV_per_atom": -0.813, "structure_is_from": "the Materials Project"}, {"formula": "MnO2", "space_group": "P4_2/mnm", "share_of_atoms": 0.3, "formation_energy_eV_per_atom": -1.836, "structure_is_from": "the Materials Project"}], "energy_above_that_mixture_meV_per_atom": -4}, "notes_on_the_results": {"notes": ["Through its 12 O, Pr shares faces with 8 Mn, edges with 6 Cu, and corners with 12 Cu. Through its 8 O, Cu shares edges with 2 Pr, 4 Cu and 8 Mn, and corners with 4 Pr. Through its 6 O, Mn shares faces with 2 Pr, edges with 6 Cu, and corners with 6 Mn (Mn–O–Mn 142°).", "The relaxed crystal is itself among the listed phases, one from the Materials Project, and the Materials Project or the COD lists a sample in its space group.", "Occupations of the d shells' natural orbitals, out of 1 for each spin, with U = 3 eV on Cu and 1.7 eV on Mn: Cu, majority 1.00 × 3, 0.99 × 2 and minority 1.00, 0.99 × 2, 0.98, 0.36; Mn, majority 0.99 × 3, 0.57 × 2 and minority 0.27 × 2, 0.13, 0.11 × 2.", "The electrons with a U may settle in several states, and this is the lowest that a search found in this cell.", "The crystal comes out as a metal with its U, which suits insulators: a U favours moments, and an order of charges or orbitals that would open a gap can be missed."]}, "run_times": {"relaxation_and_ground_state": ["The learned potential PET-OMat, first guess at the structure, which DFT may not use (20 atoms): 11 s on 4 vCPUs (AMD EPYC).", "Our DFT code, r²SCAN+U single point, 15 runs (20 atoms): from 8 s (3×3×3 k-mesh, spin-polarised, light settings) to 36 s (4×4×4 k-mesh, spin-polarised) on 4 vCPUs (AMD EPYC), summing to 4.6 min.", "Our DFT code, r²SCAN+U single point, 14 runs (spin-polarised): from 12 s (20 atoms, 6×6×6 k-mesh, light settings) to 91 s (40 atoms, 108 k-points, light settings) on 16 vCPUs (AMD EPYC), summing to 7.3 min.", "Our DFT code, r²SCAN+U search for the lowest filling of the orbitals, 2 runs (20 atoms, 3×3×3 k-mesh, spin-polarised, light settings): 10 to 28 s each on 4 vCPUs (AMD EPYC).", "Our DFT code, r²SCAN+U relaxation, 2 runs (20 atoms, 6×6×6 k-mesh, spin-polarised): 15 s (5 steps) and 16 s (6 steps) on 16 vCPUs (AMD EPYC).", "Our DFT code, r²SCAN+U single point with band energies, 3 runs (20 atoms, 8×8×8 k-mesh, spin-polarised): from 14 s (bands at 19 k-points) to 31 s (bands at 90 k-points) on 16 vCPUs (AMD EPYC), summing to 61 s.", "Together these used 2.7 vCPU-hours."]}}